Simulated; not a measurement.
{"property": "binding of a point defect to a dislocation", "host": "GaAs", "host_structure": "zinc-blende", "dislocation": "30° Shockley partial", "burgers_vector": "1/6⟨112⟩, 2.31 Å long", "line": "⟨110⟩", "glide_plane": "{111}", "core": "As core", "form": "glide set, with its core atoms paired along the line", "defect": "Se in place of As", "series": ["Substitutes for As, and its vacancy, at the 30° Shockley partial (As core) in GaAs, by defect", "Se in place of As at the dislocations of GaAs, by dislocation"], "definition": "The defect's energy in the perfect crystal less that at its best place found at the core, each over the same cell without it, so that a positive value means attraction. The defect is defined by the atoms added and removed, and may take any shape. The main value has the Fermi level at the middle of each method's own gap, and on each side the charge that HSE06 makes stable there, among those found. The cores' own bands keep their filling.", "cell": "A periodic cell of 576 atoms, 16.0 Å long along the line, has two straight dislocations of opposite sign, joined by a ribbon of intrinsic stacking fault. Each lies 19 Å from the nearest other, and the cell was strained to cancel its mean stress, except along the line. The two cores are chemically unlike, and can carry opposite charges, which shifts each one's electrostatic potential. One dislocation takes the defect.", "method": "Plane-wave PAW DFT in our DFT code, at 0 K, with no vibrations or spin–orbit coupling. Every run has a cutoff of 330 eV (the middle of its fade, and below the program's default for many elements), with our DFT code's larger frozen core for As, and Gaussian smearing of 0.01 eV. r²SCAN relaxed the structures, at its own lattice. The values in HSE06 and a dielectric-dependent r²SCAN hybrid (8.6% exact exchange, which is 1/ε∞ in r²SCAN) are single points on those. Each supercell's energy follows our DFT code's search for lower electronic states, magnetic ones included. The reference is a perfect supercell of 576 atoms with the same length along the line. Forces are under 0.02 eV/Å, at the k-point (¼, ¼, ¼). Charged cells have Kumagai and Oba's correction, with r²SCAN's static permittivity (a mean of 13.7), and the two cells are aligned by the potential at the atoms farthest from the cores. A charge counts only where our own test finds its carriers bound to the defect, and not spread through the cell or along a core. A carrier that only a hybrid's own relaxation would trap is missed.", "search": "At the core the learned potential PET-MAD made 62 relaxations, from unlike sites and from random leaps. At each charge of the main search another learned potential relaxed 42 starts. DFT relaxed 24 structures: the lowest of those and some sites picked for their strain or bonding, and at other charges its own lowest and some with a bond opened, and some for their likeness to the crystal's best. The perfect crystal was searched likewise, with 3 in DFT.", "known_errors": "This kind of calculation missed its small check against measurements. In Si, r²SCAN binds neutral O 44% and neutral B 90% more strongly than measured, and neutral Au 53% more weakly, though measurements average over sites. A weaker check of sites, mostly against images of nitride alloys, passed with 9 of 10: in eight cases in GaN, AlN and diamond (four from one experiment) r²SCAN puts the solute on the observed side of the core, as its size alone would, and in GaN it picks the dislocation that gathers more Al, but not the one that gathers more Mg. Binding energies in other hosts, and the charge levels, are unchecked. In 15 repeats, a cell with 1.8 times the atoms changed r²SCAN's binding by 0.025 eV (3%) on average, and by up to 0.08 eV (20%) for a charged dopant in GaAs. In 5, a longer line changed it by 0.016 eV (1%) on average. In 29 random cases, two searches from different seeds, one twice as wide and neither with exchanges of atoms, gave main values within 0.05 eV in 25. For a vacancy and an interstitial in SiC they differed by 0.6 and 0.7 eV (19 and 66%). In 6 cases the energy at some charge differed by over 0.1 eV, so the other charges and the levels are less sure. On 67 bindings in 14 semiconductors, r²SCAN in VASP differed by 0.024 eV (2%) on average, and at most by 0.18 eV (43%), for Cu in InP. That leaves out five in which VASP ended in another spin state, and those in which it gave no value. In 58 tests of r²SCAN, PBEsol and RPBE on small cells, these settings gave forces within 0.5% of those at 600 eV with the default cores.", "doubts": ["A charged defect's binding here includes the electrostatic potential of a charged line, which depends on the distance to the other core, and in a real crystal on its screening."], "charge": {"at_the_core": -1, "in_the_perfect_crystal": 1}, "binding_energy_eV": {"r²SCAN": 0.7, "HSE06": 0.59, "dielectric-dependent r²SCAN hybrid": 0.72}, "agreement": "All find attraction. They span 0.13 eV, or 19% of their mean size.", "by_charge": {"+1": {"r²SCAN at the core": "4 Ga at 2.49–2.56 Å, 0.0 μB", "r²SCAN in the perfect crystal": "4 Ga at 2.56–2.57 Å, 0.0 μB", "binding_eV": {"r²SCAN": -0.03, "HSE06": -0.03}}, "0": {"r²SCAN at the core": "3 Ga at 2.44–2.46 Å, 1.0 μB", "r²SCAN in the perfect crystal": "leaves electrons in a band"}, "−1": {"r²SCAN at the core": "3 Ga at 2.43–2.46 Å, 0.0 μB", "r²SCAN in the perfect crystal": "leaves electrons in a band"}}, "charge_levels": {"about": "Transitions between the charges that count, in eV above the perfect crystal's valence edge, so with no shallow, hydrogen-like ones. HSE06 has only the charges that r²SCAN makes stable in or near its gap, at the core or in the crystal. The core's are given only within the window in which the clean core stays neutral, as judged by the clean array's bands and by opening a bond to trap two carriers.", "r²SCAN": {"crystal's_gap": 0.96, "in_the_perfect_crystal": "none found", "window": [0.1, 0.65], "at_the_core": "none found", "binding_eV_with_the_Fermi_level_at_the_window's_ends": [-0.03, 1.04]}, "HSE06": {"crystal's_gap": 1.36, "in_the_perfect_crystal": "none found", "window": [0.12, 0.93], "at_the_core": {"+1/−1": 0.37}, "binding_eV_with_the_Fermi_level_at_the_window's_ends": [-0.03, 1.08]}}, "by_place": {"about": "r²SCAN's binding at each unlike place that it relaxed, with the charge +1 there and in the perfect crystal. It leaves out 2 where the defect didn't hold that charge or the other dislocation changed, which may be lower.", "columns": ["x from the core's middle (Å)", "y", "the clean site's volume (% over the crystal's)", "nearest atoms", "binding (eV)"], "rows": [[9.7, 9.0, 0.1, "4 Ga at 2.56–2.57 Å", -0.01, "between the dislocations"], [1.0, -4.3, -4.8, "4 Ga at 2.49–2.56 Å", -0.03], [-3.6, -0.8, -3.7, "4 Ga at 2.49–2.60 Å", -0.04], [-2.0, 2.5, 4.2, "4 Ga at 2.56–2.71 Å", -0.08], [1.7, 2.4, 2.7, "4 Ga at 2.50–2.81 Å", -0.1], [-2.0, 2.4, 6.4, "4 Ga at 2.59–2.68 Å", -0.11], [0.9, -4.0, 1.9, "4 Ga at 2.54–2.62 Å", -0.19], [3.0, -0.8, 2.2, "4 Ga at 2.57–2.63 Å", -0.2]]}, "structures_in_r²SCAN": {"about": "Of the main states. Atoms are given in Å from the guest, with z along the line, and at the core y normal to {111}. The crystal's nearest neighbours are 2.45 Å apart. A Löwdin charge depends on its basis, and suits only a comparison of the two places.", "clean_core": {"period_ang": 8.02, "in_8.02_ang_of_line": {"rings_of_3_4_5_or_7_atoms": {"5": 3}, "atoms_without_their_four_usual_neighbours": {"As bonded to 1 As and 3 Ga": 2}}, "shortest_and_longest_bonds_ang": {"Ga–As": [2.4, 2.56], "As–As": [2.53, 2.53]}, "least_and_greatest_bond_angle_deg": [91, 124]}, "at_the_core": {"ang_from_the_core's_middle": 1.0, "side": "the extra half-plane's (compressed)", "clean_site's_Voronoi_volume_percent_over_the_crystal's": 5.3, "clean_site's_neighbours": {"As": 1, "Ga": 3}, "electron's_potential_energy_at_the_clean_site_over_the_far_atoms'_eV": -0.57, "nearest_atoms": "3 Ga at 2.43–2.46 Å", "ang_off_its_site": 0.32, "host_atoms_that_moved_over_0.3_bonds": 1, "Lowdin_charge_e": -0.11, "moment_added_to_the_cell_muB": 0.0, "charge_correction_eV": 0.05, "atoms": ["Se 0.00 0.00 0.00", "Ga 2.23 0.98 0.04", "Ga 0.06 -2.40 0.41", "Ga -2.07 1.01 0.85", "As -3.20 0.17 -1.20", "As 1.18 -3.14 -1.65", "Ga -1.92 0.95 -3.17", "As 3.34 0.15 -1.97", "As 3.26 0.15 2.13", "As 1.91 3.39 -0.38", "As -2.25 -3.15 0.62", "As -1.70 3.43 1.23", "As 1.16 -3.10 2.46", "As -3.15 0.14 2.86", "Ga -3.35 -2.29 -1.36", "Ga 0.04 -2.27 -3.64", "As -0.05 0.02 -4.38"]}, "in_the_perfect_crystal": {"nearest_atoms": "4 Ga at 2.56–2.57 Å", "ang_off_its_site": 0.0, "host_atoms_that_moved_over_0.3_bonds": 0, "Lowdin_charge_e": 0.0, "moment_added_to_the_cell_muB": 0.0, "charge_correction_eV": 0.06, "atoms": ["Se 0.00 0.00 0.00", "Ga 2.42 0.86 0.00", "Ga -1.21 0.85 2.09", "Ga -1.21 0.86 -2.09", "Ga 0.00 -2.57 0.00", "As -1.15 3.29 2.00", "As -3.49 -0.01 -2.00", "As -3.49 -0.01 2.00", "As -1.15 3.29 -2.00", "As 3.47 -0.01 -2.02", "As -2.33 -3.27 0.00", "As 0.01 -0.01 -4.02", "As 0.01 -0.01 4.02", "As 3.47 -0.01 2.02", "As 2.31 3.29 0.00", "As 1.17 -3.27 2.02", "As 1.17 -3.27 -2.02"]}}, "run_times": ["r²SCAN relaxation of the host alone in the dipole's cell, with a search for lower electronic states, in our DFT code (576 atoms): 48 s on one H200.", "a search of a defect's sites and shapes, with the learned potential PET-MAD, 2 runs (576 atoms): 237 to 254 s each on 16 vCPUs (AMD EPYC).", "r²SCAN relaxation of the defect in the dipole's cell, with a search for lower electronic states, in our DFT code, 24 runs (576 atoms): 49 to 117 s each on one H100.", "relaxations with a learned potential, and not DFT, 6 runs (576 atoms): 4 to 7 s each on one shared H100.", "r²SCAN relaxation of the host after the guest has left, in the dipole's cell, with a search for lower electronic states, in our DFT code, 2 runs (576 atoms): 50 to 60 s each on one H100.", "HSE06 single point of the defect in the dipole's cell, with a search for lower electronic states, in our DFT code, 2 runs (576 atoms): 121 s each on one H100.", "HSE06 single point of the host alone in the dipole's cell, with a search for lower electronic states, in our DFT code (576 atoms): 93 s on one H100.", "r²SCAN relaxation of carriers that the clean core traps, in the dipole's cell, with a search for lower electronic states, in our DFT code (576 atoms): 52 s on one H200.", "r²SCAN relaxation of carriers that the clean core traps, in the dipole's cell, with a search for lower electronic states, in our DFT code (576 atoms): 54 s on one H100.", "HSE06 single point of carriers that the clean core traps, in the dipole's cell, with a search for lower electronic states, in our DFT code (576 atoms): 89 s on one H200.", "dielectric-dependent r²SCAN hybrid single point of the defect in the dipole's cell, with a search for lower electronic states, in our DFT code (576 atoms): 143 s on one H100.", "dielectric-dependent r²SCAN hybrid single point of the host alone in the dipole's cell, with a search for lower electronic states, in our DFT code (576 atoms): 113 s on one H200.", "r²SCAN relaxation of the host alone in the perfect supercell, with a search for lower electronic states, in our DFT code (576 atoms): 41 s on one H100.", "r²SCAN relaxation of the defect in the perfect supercell, with a search for lower electronic states, in our DFT code, 3 runs (576 atoms): 50 to 105 s each on one H100.", "HSE06 single point of the defect in the perfect supercell, with a search for lower electronic states, in our DFT code (576 atoms): 120 s on one H100.", "HSE06 single point of the host alone in the perfect supercell, with a search for lower electronic states, in our DFT code (576 atoms): 87 s on one H200.", "dielectric-dependent r²SCAN hybrid single point of the defect in the perfect supercell, with a search for lower electronic states, in our DFT code (576 atoms): 144 s on one H100.", "dielectric-dependent r²SCAN hybrid single point of the host alone in the perfect supercell, with a search for lower electronic states, in our DFT code (576 atoms): 114 s on one H200."]}